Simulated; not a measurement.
{"series": "Loss of Me from MMe2Et as a radical, in the gas", "what_changes": "the central atom, M", "about": "These values are gathered from the members' own records, and the series may have further members that aren't given here. A pair of members is compared in the methods that have both. The methods disagree on it if two put it in opposite orders, each by more than any stated margin, and it's otherwise too close to tell if one is within that margin. Signs are counted likewise. A percentage is null where the mean size is within the margin. Agreement between methods doesn't show that they're right.", "quantities": [{"quantity": "the reaction's enthalpy at 298 K, in kJ/mol", "methods_and_checks": ["Single points, in Gaussian bases, on PBE0-D3(BJ) structures, with shared vibrational and spin–orbit terms. CCSD(T) is in a triple-zeta basis, with MP2's correction to quadruple zeta. A member may never have been made. The check that follows covers only the members that are marked as within it. On 36 measured main-group bond enthalpies (nearly all to H, halogens or alkyls, and none of them to Ga or In), ωB97M-V is off by a mean of 10 kJ/mol (3.1%), and passes the marks that were set beforehand."], "members": [{"member": "BMe2Et", "ωB97M-V": 439.6, "PBE0-D3(BJ)": 420.6, "r²SCAN-D4": 400.3, "ωB97M(2)": 437.3, "CCSD(T)": 428.8}, {"member": "AlMe2Et", "ωB97M-V": 356.0, "PBE0-D3(BJ)": 331.1, "r²SCAN-D4": 319.3, "ωB97M(2)": 351.0, "CCSD(T)": 343.7}, {"member": "GaMe2Et", "ωB97M-V": 316.7, "PBE0-D3(BJ)": 305.9, "r²SCAN-D4": 291.4, "ωB97M(2)": 320.5, "CCSD(T)": 318.0}, {"member": "InMe2Et", "ωB97M-V": 268.3, "PBE0-D3(BJ)": 254.5, "r²SCAN-D4": 236.4, "ωB97M(2)": 268.7, "CCSD(T)": 263.6}], "agreement": {"margin": 4.0, "all methods": {"on_each_member's_sign": {"agree": 4, "disagree": 0}, "on_each_pair's_order": {"agree": 6, "disagree": 0}}, "PBE0-D3(BJ) against ωB97M-V": {"on_each_member's_sign": {"agree": 4, "disagree": 0}, "on_each_pair's_order": {"agree": 6, "disagree": 0}, "mean_difference": -17.1, "mean_absolute_difference_as_percent_of_the_mean_size": 5.0, "mean_absolute_difference_in_changes_between_members_as_percent_of_their_mean_size": 8.6}, "r²SCAN-D4 against ωB97M-V": {"on_each_member's_sign": {"agree": 4, "disagree": 0}, "on_each_pair's_order": {"agree": 6, "disagree": 0}, "mean_difference": -33.3, "mean_absolute_difference_as_percent_of_the_mean_size": 9.6, "mean_absolute_difference_in_changes_between_members_as_percent_of_their_mean_size": 8.5}, "ωB97M(2) against ωB97M-V": {"on_each_member's_sign": {"agree": 4, "disagree": 0}, "on_each_pair's_order": {"agree": 6, "disagree": 0}, "mean_difference": -0.775, "mean_absolute_difference_as_percent_of_the_mean_size": 0.8, "mean_absolute_difference_in_changes_between_members_as_percent_of_their_mean_size": 5.3}, "CCSD(T) against ωB97M-V": {"on_each_member's_sign": {"agree": 4, "disagree": 0}, "on_each_pair's_order": {"agree": 6, "disagree": 0}, "mean_difference": -6.62, "mean_absolute_difference_as_percent_of_the_mean_size": 2.1, "mean_absolute_difference_in_changes_between_members_as_percent_of_their_mean_size": 8.5}}}, {"quantity": "the length of the bond that breaks, in Å", "methods_and_checks": ["Relaxed in PBE0-D3(BJ), in the DFT code. On 33 measured gas-phase bond lengths, PBE0-D3(BJ) is off by a mean of 0.009 Å (0.5%), and passes the marks that were set beforehand."], "members": [{"member": "BMe2Et", "PBE0-D3(BJ)": 1.568}, {"member": "AlMe2Et", "PBE0-D3(BJ)": 1.958}, {"member": "GaMe2Et", "PBE0-D3(BJ)": 1.966}, {"member": "InMe2Et", "PBE0-D3(BJ)": 2.167}]}]}